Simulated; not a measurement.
{"formula": "HgCd5O6", "space_group": "C2/m", "property": "Seebeck coefficient against doping and temperature", "of": {"carriers": "electrons"}, "method": {"name": "Boltzmann equation at a constant relaxation time, on r²SCAN's bands with spin–orbit coupling", "program": "The DFT code and BoltzTraP2 26.3.1", "known_error": "In our tests on six undoped semimetals at 300 K, it had the wrong sign in four, and missed the measured coefficients by 9 to 177 μV/K. In later tests with the DFT code on ScAs and WSi₂, whose bands overlap by over 1 eV, it had the right signs, and missed their small coefficients by up to 7 μV/K. Our only test on a doped crystal whose bands overlap by over 0.1 eV in r²SCAN was Cu₃SbSe₄, which is really a semiconductor, and there it missed measured coefficients by up to 340 μV/K."}, "notes": ["BoltzTraP2 interpolated the bands from 609 k-points that symmetry leaves distinct, and misses further points near the edges by about 4 meV.", "Each mass is that of one parabolic band with as many electrons and the same conductivity or Seebeck coefficient. Those are of the electrons alone, and count the undoped crystal's own among them.", "The values without an axis are for grains of all orientations side by side. In so low a symmetry the axes are the conductivity's principal ones, which are found anew at each doping and temperature.", "While one sign of carrier conducts, the coefficient depends on how the relaxation time changes with energy, and not on its length. The second set of values has scattering in proportion to the density of states, which in doped crystals missed measurements by more, nearly always falling short, and sometimes had the wrong sign. Among undoped semimetals it had the measured sign in CoSi, NbP, NbAs, TaAs and ScAs, but on r²SCAN's bands not in Fe₂VAl.", "Doping only moves the Fermi level in the static crystal's bands, which is crude at 10²¹ per cm³. Phonon drag and polarons are left out, and whether the crystal can be so doped or so heated isn't calculated."], "caution": "Some of these results are doubtful; see the notes after them.", "structure": {"cell": {"a": 5.806, "b": 10.029, "c": 5.804, "beta": 109.77}, "sites": [["Hg", "2a", 0, 0, 0], ["Cd", "2d", 0, 0.5, 0.5], ["Cd", "4g", 0, 0.3333, 0], ["Cd", "4h", 0, 0.1654, 0.5], ["O", "4i", 0.2579, 0, 0.7418], ["O", "8j", 0.2459, 0.3292, 0.7474]], "relaxed_in": "r²SCAN", "starting_structure": "a calculated one from the Alexandria database"}, "values": {"net_doping_per_cm3": [1e+18, 1e+19, 1e+20, 1e+21], "seebeck_coefficient_microvolt_per_K": {"300 K": [3, 0, -21, null], "600 K": [2, 0, -17, null], "900 K": [-1, -2, -17, null]}, "seebeck_coefficient_with_scattering_by_density_of_states_microvolt_per_K": {"300 K": [-115, -111, -52, null], "600 K": [-58, -56, -34, null], "900 K": [-40, -39, -27, null]}, "seebeck_coefficient_by_axis_microvolt_per_K": {"best conducting": {"300 K": [34, 30, -11, null], "600 K": [26, 23, -4, null], "900 K": [16, 14, -5, null]}, "second": {"300 K": [-9, -11, -23, null], "600 K": [-20, -20, -27, null], "900 K": [5, 3, -32, null]}, "third": {"300 K": [-25, -26, -29, null], "600 K": [-5, -7, -22, null], "900 K": [-26, -26, -14, null]}}, "conductivity_over_relaxation_time_1e18_per_ohm_m_s": {"300 K": [14, 14, 16, null], "600 K": [20, 20, 21, null], "900 K": [24, 24, 26, null]}, "conductivity_over_relaxation_time_by_axis_1e18_per_ohm_m_s": {"best conducting": {"300 K": [17, 16, 17, null], "600 K": [22, 22, 22, null], "900 K": [26, 26, 27, null]}, "second": {"300 K": [14, 14, 16, null], "600 K": [19, 19, 21, null], "900 K": [24, 24, 25, null]}, "third": {"300 K": [12, 13, 15, null], "600 K": [18, 19, 20, null], "900 K": [23, 23, 25, null]}}, "undoped_seebeck_coefficient_microvolt_per_K": {"300 K": 3, "600 K": 2, "900 K": -1}, "undoped_seebeck_coefficient_with_scattering_by_density_of_states_microvolt_per_K": {"300 K": -115, "600 K": -58, "900 K": -40}, "undoped_seebeck_coefficient_by_axis_microvolt_per_K": {"best conducting": {"300 K": 35, "600 K": 26, "900 K": 16}, "second": {"300 K": -9, "600 K": -20, "900 K": 5}, "third": {"300 K": -25, "600 K": -5, "900 K": -26}}, "undoped_conductivity_over_relaxation_time_1e18_per_ohm_m_s": {"300 K": 14, "600 K": 20, "900 K": 24}, "undoped_conductivity_over_relaxation_time_by_axis_1e18_per_ohm_m_s": {"best conducting": {"300 K": 17, "600 K": 22, "900 K": 26}, "second": {"300 K": 14, "600 K": 19, "900 K": 24}, "third": {"300 K": 12, "600 K": 18, "900 K": 23}}, "undoped_carriers_of_each_sign_per_cm3": {"300 K": 9.6e+19, "600 K": 1.3e+20, "900 K": 1.7e+20}, "fermi_level_above_the_conduction_band_bottom_eV": {"300 K": [0.12, 0.12, 0.16, null], "600 K": [0.19, 0.2, 0.24, null], "900 K": [0.27, 0.28, 0.32, null]}, "conductivity_mass_in_electron_masses": {"300 K": [0.22, 0.22, 0.21, null], "600 K": [0.22, 0.22, 0.22, null], "900 K": [0.23, 0.23, 0.24, null]}, "seebeck_mass_in_electron_masses": {"300 K": [0.36, 0.35, 0.27, null], "600 K": [0.24, 0.24, 0.2, null], "900 K": [0.2, 0.2, 0.19, null]}, "highest_power_factor_over_relaxation_time_1e10_W_per_m_K2_s": {"300 K": 0.85, "600 K": 2.1, "900 K": 4.4}, "doping_at_that_power_factor_per_cm3": {"300 K": 1e+20, "600 K": 4e+20, "900 K": 4e+20}, "seebeck_coefficient_at_that_power_factor_microvolt_per_K": {"300 K": -22, "600 K": -23, "900 K": -33}, "overlap_of_these_bands_eV": 0.12}, "ground_state": {"method": "r²SCAN", "program": "dft", "energy_above_hull_meV_per_atom": 39, "magnetic_order": "none"}, "notes_on_the_results": {"notes": ["The undoped crystal's own electrons and holes change the coefficient by 10 μV/K or more up to 10²⁰ per cm³ at 300 K, up to 10²⁰ at 600 K and up to 10²⁰ at 900 K, and the second set's often at heavier doping and lower temperature too. Those values, of which some even have their sign reversed, hang on the overlap, and on giving electrons and holes the same relaxation time. r²SCAN can close a real gap.", "The bands have an overlap of 0.12 eV, against an overlap of 0.13 eV without spin–orbit coupling. A narrow gap or an overlap can change much with the method, and these results with it.", "Within 0.3 eV of their bottom, the conduction bands have minima at a point near k = (0.04, 0.15, −0.04) (2 valleys) and at a point near k = (0.06, 0.01, 0.06) (2 valleys). Here k is in the reciprocal axes of the conventional cell. Valleys with a barrier of under 15 meV between them count as one.", "If the real crystal has a gap, even HSE06 may leave it too narrow or closed, since the structure was relaxed without one, which can move the bonds that set it.", "The undoped values hang on the overlap, and the coefficient above all on the assumption that electrons and holes have the same relaxation time. At 300 and 600 K the two sets disagree even in its sign, so the bands alone don't settle it.", "A null Seebeck coefficient at one doping is where the Fermi level would lie over 0.5 eV beyond the overlap, which wasn't calculated.", "The highest power factor is sought among the dopings of 10¹⁷ to 10²¹ per cm³ that give the coefficient the carriers' own sign, and leave the Fermi level within 0.5 eV of the overlap. At 600 and 900 K it is still rising at one of those limits. At 300, 600 and 900 K its coefficient is under 100 μV/K in size, so the carriers' own conduction of heat would leave a poor thermoelectric.", "The remaining notes are on the crystal's structure and ground state.", "The ground state's bands, in r²SCAN, touch or overlap only slightly, and that functional can close a real gap."]}, "run_times": {"this_property": ["r²SCAN+SOC single point with band energies, 5 runs (12 atoms, 288 k-points): from 42 s (bands at 149 k-points) to 53 s (bands at 150 k-points) on 16 vCPUs (AMD EPYC), summing to 4.0 min.", "BoltzTraP2, band interpolation and Boltzmann transport (12 atoms, 9 bands, 609 irreducible k-points): 8 s on 4 vCPUs (Intel Xeon).", "BoltzTraP2, band interpolation and search for valleys (12 atoms, 9 bands, 609 irreducible k-points): 5 s on 4 vCPUs (Intel Xeon).", "Together these used 66 vCPU-minutes."]}}